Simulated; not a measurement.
{"formula": "Ba2Sb2O5", "space_group": "Pnma", "property": "effective masses", "method": {"name": "r²SCAN without spin–orbit coupling or phonons, as the bare bands' conductivity masses, averaged over each edge's carriers at 300 K", "program": "The DFT code and BoltzTraP2 26.3.1", "known_error": "In our tests against HSE06 with spin–orbit coupling, r²SCAN's mean masses were 8% off for the electrons of 12 semiconductors and 13% off for the holes of nine, which were mostly too light."}, "notes": ["A carrier's mass is the harmonic mean over directions.", "The distance to the next band is the least at one k-point, among the states within 0.1 eV of the edge.", "Coordinates of k are in the reciprocal axes of the conventional cell.", "The remaining notes are on the crystal's structure and ground state.", "The gap in r²SCAN is typically 20 to 30% too narrow, by our tests."], "caution": "The crystal's structure or ground state is in some doubt; see the notes after the results.", "structure": {"cell": {"a": 14.55, "b": 6.387, "c": 8.101}, "sites": [["Ba", "4c", 0.0699, 0.25, 0.1248], ["Ba", "4c", 0.0748, 0.25, 0.6256], ["Sb", "4c", 0.3183, 0.25, 0.386], ["Sb", "4c", 0.3218, 0.25, 0.8672], ["O", "4c", 0.2843, 0.25, 0.6274], ["O", "8d", 0.0891, 0.5264, 0.3703], ["O", "8d", 0.0926, 0.5265, 0.8796]], "relaxed_in": "r²SCAN", "starting_structure": "a calculated one from the Materials Project"}, "values": {"electron_mass_mₑ": 0.69, "electron_masses_by_direction_mₑ": {"along c": 0.25, "along b": 3.8, "along a": 12}, "electron_density_of_states_mass_mₑ": 2.7, "effective_density_of_conduction_states_at_300_K_per_cm3": 1.1e+20, "conduction_bottom_at": "near k = (0, 0.16, 0)", "distance_to_the_next_conduction_band_eV": 0.0, "hole_mass_mₑ": 1.7, "hole_masses_by_direction_mₑ": {"along c": 0.66, "along b": 4.0, "along a": 34}, "hole_density_of_states_mass_mₑ": 4.0, "effective_density_of_valence_states_at_300_K_per_cm3": 2e+20, "valence_top_at": "Γ", "distance_to_the_next_valence_band_eV": 0.0}, "ground_state": {"method": "r²SCAN", "program": "dft", "energy_above_hull_meV_per_atom": 0, "magnetic_order": "none"}, "notes_on_the_results": {"notes": ["The conduction band comes within 0.02 eV of its bottom at Γ too.", "The remaining notes are on the crystal's structure and ground state.", "Learned potentials relaxed some other structures of this formula and put them higher, and DFT didn't calculate them, so one may still be lower."]}, "run_times": {"this_property": ["r²SCAN single point with band energies, 6 runs (36 atoms, 18 k-points): from 19 s (bands at 24 k-points) to 1.9 min (bands at 320 k-points) on 16 vCPUs (AMD EPYC), summing to 7.8 min.", "r²SCAN single point with band energies (36 atoms, 18 k-points, bands at 2 k-points): 34 s on 4 vCPUs (AMD EPYC).", "BoltzTraP2, band interpolation and Boltzmann transport (36 atoms, 8 bands, 653 irreducible k-points): 13 s on 4 vCPUs (Intel Xeon).", "Together these used 2.1 vCPU-hours."]}}